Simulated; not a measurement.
{"formula": "HfO2", "space_group": "P2_1/c", "property": "point defect", "of": {"defect": "C on O's site", "site": ["O", "4e", 0.4302, 0.1667, 0.6556]}, "method": {"name": "r²SCAN supercell at one k-point, searched from several starting structures in PBEsol, corrected for its size, and set against HSE06's band edges, with the energies of the states that are stable or nearly so from a larger supercell of 144 atoms", "program": "VASP 6.6.1, with our DFT code for the band edges and the permittivity, and pydefect 0.10.1 for the correction", "known_error": "Twenty-four acceptors' levels were 0.26 eV from measured ones on average, and mostly too deep; formation energies were 0.5 eV off for Schottky and Frenkel pairs, nearly all in halides, and a like calculation of neutral oxygen vacancies was 0.8 eV off; those tests had no larger supercell, with which 21 acceptors' error fell from 0.22 to 0.16 eV."}, "notes": ["The remaining notes are on the crystal's structure and ground state.", "The gap in r²SCAN is typically 20 to 30% too narrow, by our tests."], "caution": "Some of these results are doubtful; see the notes after them.", "structure": {"cell": {"a": 5.115, "b": 5.181, "c": 5.296, "beta": 99.48}, "sites": [["Hf", "4e", 0.2238, 0.0419, 0.2918], ["O", "4e", 0.0519, 0.7424, 0.5216], ["O", "4e", 0.4302, 0.1667, 0.6556]], "relaxed_in": "r²SCAN", "starting_structure": "a measured one from the Crystallography Open Database"}, "values": {"host_band_gap_eV": 5.69, "stable_charges": null, "transition_levels": [{"charges": "+4/+3", "above_valence_band_eV": 2.18, "below_conduction_band_eV": 3.51}, {"charges": "+3/+2", "above_valence_band_eV": null, "below_conduction_band_eV": null}, {"charges": "+2/+1", "above_valence_band_eV": null, "below_conduction_band_eV": null}, {"charges": "+1/0", "above_valence_band_eV": null, "below_conduction_band_eV": null}, {"charges": "0/-1", "above_valence_band_eV": null, "below_conduction_band_eV": null}, {"charges": "-1/-2", "above_valence_band_eV": 3.54, "below_conduction_band_eV": 2.15}], "formation_energy_with_fermi_level_at_valence_band_top_eV": {"+4": -5.82, "+3": -3.64, "+2": null, "+1": 1.83, "0": null, "-1": 7.75, "-2": 11.29}, "formation_energy_with_fermi_level_in_mid_gap_eV": null, "growth_for_these_energies": {"favours_the_defect": "most", "chemical_potentials_from_elements_at_0_K_eV": {"C": 0.0, "O": -4.62}, "in_equilibrium_with": ["elemental C", "solid HfC from the Materials Project"]}, "unpaired_electrons": {"+4": 0, "+3": 1, "+2": 0, "+1": 1, "0": 0, "-1": 1, "-2": 0}}, "ground_state": {"method": "r²SCAN", "program": "our DFT code", "energy_above_hull_meV_per_atom": 0, "magnetic_order": "none"}, "notes_on_the_results": {"notes": ["Charges from +4 to −2 were calculated, in a supercell of 72 atoms whose images lie 9.5 Å apart. There, at one mean-value k-point, away from Γ, VASP relaxed 103 defect structures with PBEsol, and then, with r²SCAN, the best at each charge that the defect held. A relaxation stops, often at its first step in the second functional, once it is predicted to gain under 4 meV more in the first or 8 meV in the second, and that gain is counted. One that runs out of steps may have up to 50 meV left. The size correction (after Kumagai and Oba) uses a static permittivity of 15 to 20 by axis. Each of two sites of O had its own search through the charges. The numbers here are for the site O2, on which the defect costs least in r²SCAN, to within 0.05 eV, at a charge of +1.", "Aligned by the mean electrostatic potential, HSE06's valence-band top lies 0.69 eV below r²SCAN's, and its conduction-band bottom 0.45 eV above r²SCAN's, whose gap is 4.55 eV with the supercell's settings. These values leave out spin–orbit coupling, which hardly changes the ground state's gap. Unless it is said below, a deep level stays put while those edges move, so its depth changes by that edge's shift.", "With r²SCAN, VASP also relaxed the states that are stable or nearly so in a larger supercell, of 144 atoms whose images lie 12.4 Å apart, and corrected them likewise. That changed their energies by +0.02 eV at +4, +0.02 eV at +3, +0.04 eV at +2, +0.03 eV at +1, +0.05 eV at 0, 0.00 eV at −1 and −0.01 eV at −2. The results include those changes, while the structures, the relaxation that follows a capture and any other state's energy are the first cell's. Counting from the valence-band top, the first cell alone gave (+4/+3) at 2.17 eV; (+3/+1) at 2.73 eV; (+1/−1) at 2.97 eV; (−1/−2) at 3.55 eV. Not all of that is settled.", "At a charge of −2, it has 3 Hf at 2.01 to 2.07 Å, where O had 3 Hf at 2.04 to 2.14 Å. At a charge of −1, with one unpaired electron and 58% of the atoms' spin on one C, it has 3 Hf at 2.08 to 2.18 Å, where O had 3 Hf at 2.04 to 2.14 Å. At a charge of +1, with one unpaired electron and 53% of the atoms' spin on one C, it has 1 O at 1.44 Å and 2 Hf at 2.21 to 2.29 Å, where O had 3 Hf at 2.04 to 2.14 Å, and lies 1.0 Å off the site. At a charge of +3, with one unpaired electron and 44% of the atoms' spin on one C, it has 2 O at 1.40 Å, where O had 3 Hf at 2.04 to 2.14 Å, and lies 1.0 Å off the site, and 2 O atoms have moved 0.8 to 0.9 Å towards the defect's site. At a charge of +4, it has 2 O at 1.32 Å, where O had 3 Hf at 2.04 to 2.14 Å, and lies 1.2 Å off the site, and 2 O atoms have moved 0.9 Å towards the defect's site.", "The following capture's numbers are only for information, and aren't settled, since the energy of one of its two charges isn't. At a charge of +2 the defect can capture a hole from the valence-band top, which frees 2.85 eV. The atoms then move, by 2.3 amu^½ Å in mass-weighted distance, and give 1.06 eV to phonons, so the emission peaks at 1.78 eV. Of that relaxation, 0.34 eV is the correction for the cell's size, mostly for the ions' polarisation beyond it. The motion and its forces are only those within the cell. By the forces that set off that motion, the phonons' mean energy is 80 meV, and so the Huang–Rhys factor is 13. That makes the band 0.69 eV wide at half its height in the cold, and 0.72 eV at 300 K. The two states' parabolas cross 0.75 eV up, which is the classical barrier to capture without light. Any error in HSE06's gap passes into these energies. This capture is at the level (+3/+2), 2.85 eV above the valence-band top and 2.84 eV below the conduction-band bottom. That isn't among the levels above, since the state at a charge of +2 misses being stable by 0.11 eV where it comes nearest. In that state, it has 2 O at 1.50 Å, where O had 3 Hf at 2.04 to 2.14 Å, and lies 0.9 Å off the site, and 2 O atoms have moved 0.7 to 0.9 Å towards the defect's site.", "The levels on the other site are only for information, and are from r²SCAN's energies in the first supercell, counted from HSE06's valence-band top. On O1 it costs 0.19 eV less in mid-gap, and has (+4/+3) at 2.15 eV; (+3/+1) at 2.59 eV; (+1/−1) at 2.68 eV; (−1/−2) at 2.97 eV.", "The closed shell at a charge of +2 came out unstable beside a stable open one, from whose structure it wasn't started. So a lower form or spin of it may have been missed, and its energy and levels aren't settled. The closed shell at a charge of 0 came out unstable beside a stable open one, from whose structure it wasn't started. So a lower form or spin of it may have been missed, and its energy and levels aren't settled. That charge may be the lowest in mid-gap, so the energy there isn't settled.", "These numbers aren't settled, and are only for information. The charges that came out stable are +4, +3, +1, −1 and −2. With the Fermi level at the valence-band top, the formation energy came out at −0.80 eV at a charge of +2 and 4.96 eV at 0. Counted from the valence-band top, the runs put the level (+3/+1) at 2.74 eV and the level (+1/−1) at 2.96 eV. In mid-gap the formation energy came out at 4.68 eV.", "O₂ is taken as no richer than at 1000 K and 1 bar, and all else is at 0 K. With the Fermi level less than 1.45 eV above the valence-band top, or less than 0.04 eV below the conduction-band bottom, its energy is below zero, so it would form until it had pushed the Fermi level back.", "The size correction reaches 1.8 eV in the first supercell, so the energy at a charge of +4 is less sure. Its structure at a charge of 0 isn't described here, and may differ by bonds that are broken or made. No charge more positive than +4 was calculated, though it may reach one, so a level may be missing, and the formation energy too high. Only the nearest neighbours are listed, so longer bonds may be left out. An element's sites are numbered in the order in which the structure lists them. HSE06 often makes so wide a gap too narrow, by a few tenths of an eV or, in the widest, by over 2 eV, so levels may lie further from one edge or both than is given, and one just inside the true gap may be missed. The edges' error also passes into the formation energies of charged states, and of those with a shallow or localised carrier."]}, "run_times": {"this_property": ["Our DFT code, r²SCAN single point (12 atoms, 72 k-points): 15 s on 4 vCPUs (Intel Xeon).", "Our DFT code, HSE06 single point with band energies (12 atoms, 40 k-points, bands at 5 k-points): 63 s on 16 vCPUs (Intel Xeon).", "Our DFT code, r²SCAN single point with band energies (12 atoms, 126 k-points, bands at 4 k-points): 15 s on 4 vCPUs (Intel Xeon).", "Our DFT code, r²SCAN DFPT Γ-point phonons, permittivity and Born charges with their ground state (12 atoms, 72 k-points, further k-points of its own for the field's response): 29 s on 16 vCPUs (Intel Xeon).", "pydefect, finite-size charge corrections, 104 runs: 2 to 5 s each on 4 vCPUs, summing to 4.5 min.", "Its runs, timed or not, include those on the perfect crystal, and any on an element, but not those behind its hull of competing phases."]}}